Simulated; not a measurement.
{"formula": "Sr2PaNpO6", "space_group": "P2_1/c", "property": "magnetic ground state among collinear orders", "method": {"name": "r²SCAN+U (U = 1 eV on Np)", "program": "dft", "known_error": "Our tests don't give its error for the magnetic order of a compound of Np or Pu, and it can choose the wrong order, or give one to a crystal that really has none."}, "notes": ["The moments are spins alone, and a site's is that within a sphere whose radius is about 0.4 of its atom's shortest bond.", "The values with spin–orbit coupling rest on a further run, with no atom moved and the spins started along c. All the others leave it out. A small change in an actinide's spin doesn't show that the coupling matters little.", "Few compounds of Pa have been made, so a missing competing phase is likelier than usual.", "The moments on neptunium are the spins alone, without the orbital moment, which opposes the spin and is usually as large or larger. The real moments on neptunium, and their order, may be quite different, or they may vanish.", "The ground state's two gaps alone don't show whether spin–orbit coupling has inverted the bands.", "With spin–orbit coupling a gap in r²SCAN+U is usually too narrow, unless the bands are inverted, so it needn't be nearer the real one than the gap without."], "caution": "Some of these results are doubtful; see the notes after them.", "structure": {"cell": {"a": 6.043, "b": 6.24, "c": 10.538, "beta": 124.71}, "sites": [["Sr", "4e", 0.2687, 0.0485, 0.7556], ["Pa", "2a", 0, 0, 0], ["Np", "2d", 0.5, 0, 0.5], ["O", "4e", 0.125, 0.0548, 0.2384], ["O", "4e", 0.2573, 0.7131, 0.0691], ["O", "4e", 0.3465, 0.1861, 0.0524]], "relaxed_in": "r²SCAN+U (U = 1 eV on Np)", "starting_structure": "a calculated one from the Alexandria database"}, "values": {"magnetic_order": "ferromagnetic", "kind_of_order_is_decided_in_this_method": false, "net_moment_μB_per_formula_unit": 4.0, "magnetisation_T": 0.29, "site_moments_μB": {"Pa": 0.05, "Np": 3.39}, "with_spin_orbit": {"sizes_of_spin_moments_μB": {"Np": 3.25}, "net_spin_moment_μB_per_formula_unit": 3.86}, "without_it_on_the_same_k_points": {"sizes_of_spin_moments_μB": {"Np": 3.39}, "net_spin_moment_μB_per_formula_unit": 4.0}, "list_of_orders": [{"order": "spins opposed in all of the Np–Np pairs at 6.04 Å, half at 6.12 Å and all at 6.24 Å", "energy_meV_per_magnetic_atom": -0.6}, {"order": "spins opposed in none of the Np–Np pairs at 6.04 Å, half at 6.12 Å and none at 6.24 Å", "energy_meV_per_magnetic_atom": -0.5}, {"order": "spins opposed in all of the Np–Np pairs at 6.04 Å, all at 6.12 Å and none at 6.24 Å", "energy_meV_per_magnetic_atom": -0.3}, {"order": "spins opposed in all of the Np–Np pairs at 6.04 Å, half at 6.12 Å and none at 6.24 Å", "energy_meV_per_magnetic_atom": -0.2}, {"order": "parallel spins", "energy_meV_per_magnetic_atom": 0}]}, "ground_state": {"method": "r²SCAN+U", "program": "dft", "energy_above_hull_meV_per_atom": 2}, "notes_on_the_results": {"notes": ["By their coarse meshes of k-points, the list's energies can be several meV off.", "The lowest orders that were compared lie within 1 meV per magnetic atom of each other, so in this method the crystal would order only below about 10 K, if at all, unless other pairs of spins couple more strongly.", "The magnetic order is undecided, since the lowest states are too close to rank with confidence. One of them has opposed spins and no net moment, and the values are for another.", "This is the lowest state found from eight collinear starts. The list's distances and energies, per Np, are from rougher runs with fewer k-points, on the structure relaxed from parallel spins. With the full k-points, and relaxed only where that promised a gain, the best other state lies 0.6 meV per Np higher. The gap depends on the order: in r²SCAN+U and on the same k-points, another state, with opposed spins and no net moment, has a gap that is 0.06 eV wider. The list leaves out further states, from −0.1 up.", "The electrons with a U may settle in several states, and this is the lowest that a search found in this cell."]}}